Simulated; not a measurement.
{"formula": "Bi2O2Te0.25Se0.75", "space_group": "I4/mmm", "property": "random alloy", "of": {"alloy": "Bi2O2Te1-xSex", "x": 0.75}, "method": {"name": "r²SCAN on a special quasirandom cell of 120 atoms, at 0 K and without the entropy of mixing; the gap is HSE06's without spin–orbit coupling, self-consistent on one k-point, plus what a dense mesh adds in the end members, and with degenerate band edges averaged", "program": "The DFT code, and icet 4.0 for the arrangement", "known_error": "In our tests on 56 compounds of Tl, Pb or Bi, HSE06 without spin–orbit coupling missed the measured gap by 0.5 eV on average, and was usually too wide; in 15 alloys, mostly of tetrahedral semiconductors, its bowing was 0.2 eV off on average."}, "notes": ["In our tests two codes' mixing energies differed by up to 1.3 meV per atom, which here would be 0.03 eV in the interaction parameter.", "Our list of phases has no other structure of this formula, so none was compared.", "Coordinates of k are in the reciprocal axes of the conventional cell."], "structure": {"cell": {"a": 3.919, "c": 12.422}, "sites": [["Bi", "4e", 0, 0, 0.3506], ["O", "4d", 0, 0.5, 0.25], [{"Te": 0.25, "Se": 0.75}, "2a", 0, 0, 0]], "relaxed_in": "r²SCAN", "starting_structure": "one between the relaxed Bi2O2Te and Bi2O2Se, both begun in the structure of Bi2O2Te, which is a calculated one from the Materials Project"}, "values": {"band_gap_eV": 0.83, "band_gap_with_spin_orbit_eV": null, "gap_type": "indirect", "valence_top_at": "near k = (0.52, 0, 0)", "conduction_bottom_at": "Γ", "gaps_to_the_conduction_edge_at_other_points_eV": {"zone-boundary point k = (0.5, 0.5, 0)": 1.14}, "bowing_at_this_x_eV": 0.36, "end_members_gaps_in_this_structure_eV": {"Bi2O2Te": 0.3, "Bi2O2Se": 1.09}, "mixing_energy_meV_per_atom": 5.1, "interaction_parameter_eV_per_shared_site": 0.137, "formation_energy_eV_per_atom": -1.019, "density_g_per_cm3": 9.42, "volume_Å3_per_atom": 19.08, "volume_above_vegards_law_percent": 0.2}, "ground_state": {"method": "r²SCAN", "program": "dft", "energy_above_hull_meV_per_atom": 5}, "notes_on_the_results": {"notes": ["The gap with spin–orbit coupling has no value, since an end member's gap in r²SCAN is too narrow for the coupling's change to be told. Taken as it stands, the coupling's change of −0.25 eV would give 0.58 eV.", "The structure is the supercell's average, in Bi2O2Te's symmetry, and the atoms lie up to 0.08 Å from its sites. A learned potential took the relaxation's first steps, and DFT finished it.", "The formation energy is relative to rhombohedral Bi, O₂ molecules, trigonal Se and trigonal Te."]}, "run_times": {"this_property": ["r²SCAN single point, 7 runs (5 atoms): from 3 s (147 k-points) to 9 s (192 k-points) on 4 vCPUs (AMD EPYC), summing to 42 s.", "r²SCAN relaxation, 4 runs (5 atoms): from 7 s (200 k-points, 5 steps) to 9 s (400 k-points, 3 steps) on 4 vCPUs (AMD EPYC), summing to 32 s.", "r²SCAN relaxation (120 atoms, 2×2×2 k-mesh, 7 steps): 4.2 min on 16 vCPUs (AMD EPYC).", "r²SCAN single point with band energies, 6 runs (5 atoms): from 5 s (24 k-points, bands at 6 k-points) to 9 s (243 k-points, bands at 129 k-points) on 4 vCPUs (AMD EPYC), summing to 40 s.", "r²SCAN single point with band energies (120 atoms, 1 k-point, bands at 11 k-points): 1.7 min on 16 vCPUs (AMD EPYC).", "r²SCAN+SOC single point with band energies, 3 runs (5 atoms): from 8 s (147 k-points, bands at 9 k-points) to 10 s (24 k-points, bands at 6 k-points) on 4 vCPUs (AMD EPYC), summing to 27 s.", "The learned potential PET-MAD, first guess at the structure, which DFT may not use (5 atoms): 16 s on 4 vCPUs (AMD EPYC).", "The learned potential PET-MAD, relaxations of the shaken end members, with the choice of their supercell (120 atoms): 65 s on 4 vCPUs (AMD EPYC).", "HSE06 single point with band energies, 4 runs (5 atoms, bands at 6 k-points): from 16 s (24 k-points) to 20 s (147 k-points) on 16 vCPUs (AMD EPYC), summing to 70 s.", "icet and the learned potential PET-MAD, search for a special quasirandom structure, and its relaxation to start DFT from (120 atoms): 64 s on 4 vCPUs (AMD EPYC).", "HSE06 single point with unfolded bands (120 atoms, 1 k-point, bands at 4 k-points): 46 min on 32 vCPUs (AMD EPYC).", "Together these used 27 vCPU-hours.", "Of these, the runs added for a random alloy's supercell (methods run: r²SCAN, a learned potential, HSE06, r²SCAN+SOC) used 27 vCPU-hours.", "A calculation may also rest on runs that weren't added for it.", "Its runs, timed or not, include those on its pure end members."]}}